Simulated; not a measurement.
{"formula": "Rb2NaHgF6", "space_group": "I4/mmm", "property": "magnetic ordering temperature, exchange couplings and magnons", "method": {"name": "r²SCAN fit to collinear orders' energies, with a classical Monte Carlo", "program": "The DFT code and UppASD 6.0.2", "known_error": "Our tests had too few crystals with such spins to give its error."}, "notes": ["These values belong to the calculated collinear order, which may well not be the real one, and another order would have others.", "The couplings are from the energies of collinear orders, with the relaxed crystal held. 14 runs were made, in cells of up to 40 atoms. The k-meshes have 32 to 72 points.", "The Curie–Weiss temperature is much rougher than an ordering temperature, and can have the wrong sign where couplings compete.", "A coupling's neighbours are the number of such pairs that an atom of its first site has, on average.", "With the same couplings, quantum spins S would have mean-field and Curie–Weiss temperatures (S + 1)/S times as large as these classical ones.", "The values leave out spin–orbit coupling.", "The remaining notes are on the crystal's structure and ground state.", "r²SCAN can choose the wrong magnetic order, or give one to a crystal that really has none."], "caution": "Some of these results are doubtful; see the notes after them.", "values": {"curie_temperature_K": 6.2, "mean_field_temperature_K": 10, "curie_weiss_temperature_K": 10, "model_keeps_the_order": true, "magnon_bandwidth_meV": 17, "spin_wave_stiffness_meV_Å2": 22, "exchange_stiffness_pJ_per_m": 0.05, "mean_spins_with_what_they_induce_μB": {"Hg": 1.0}, "chief_couplings": [{"pair": "Hg–Hg", "distance_Å": 6.1, "neighbours": 4, "J_meV": -0.38}, {"pair": "Hg–Hg", "distance_Å": 6.26, "neighbours": 8, "J_meV": 0.53}, {"pair": "Hg–Hg", "distance_Å": 9.08, "neighbours": 2, "J_meV": -0.08}]}, "structure": {"cell": {"a": 6.104, "c": 9.079}, "sites": [["Rb", "4d", 0, 0.5, 0.25], ["Na", "2a", 0, 0, 0], ["Hg", "2b", 0, 0, 0.5], ["F", "4e", 0, 0, 0.2435], ["F", "8h", 0.2581, 0.2581, 0]], "relaxed_in": "r²SCAN", "starting_structure": "a calculated one from the Alexandria database"}, "ground_state": {"method": "r²SCAN", "program": "dft", "energy_above_hull_meV_per_atom": 0, "magnetic_order": "ferromagnetic", "kind_of_order_is_decided_in_this_method": false}, "notes_on_the_results": {"notes": ["No d or f shell in it has a moment of over 0.25 μB, so the model takes the atoms with the largest moments for its spins. Such moments needn't act as rigid spins, so its temperatures may be far off.", "They are fitted to E = −Σ J e·e over pairs of unit vectors, so a positive J favours parallel spins. There are 4 couplings, out to 9.1 Å, which take in those of longer bonds. Of the couplings, 1 is too small to tell from none, and taken as none. The fit misses the energies by 0.06 meV per spin, where those energies span 4.3 meV per spin. So large a misfit could hide weak couplings that matter, so the results are rough.", "All of one atom's couplings add up to: Hg +2.60 meV.", "In the model this order is stable against every small turn, so no spiral, canting or other order lies lower.", "Couplings that oppose this order cancel 39% of those that favour it. The Monte Carlo's figure is sensitive to errors in that share.", "The magnons are from linear spin-wave theory without anisotropy. Their stiffness is the geometric mean of three principal values that run from 12 to 74 meV Å².", "The remaining notes are on the crystal's structure and ground state.", "The crystal's relaxation began in space group Fm-3m with 10 atoms in the primitive cell, and didn't keep that symmetry.", "The magnetic order is undecided, since the lowest states are too close to rank with confidence.", "The gap depends on the order: in r²SCAN and on the same k-points, another state, with opposed spins and no net moment, has a gap that is 0.20 eV wider.", "In r²SCAN, a gap as narrow as this crystal's is often half the real one, or less."]}, "run_times": {"this_property": ["r²SCAN single point, 12 runs (spin-polarised): from 8 s (40 atoms, 32 k-points) to 31 s (20 atoms, 72 k-points) on 16 vCPUs, summing to 4.3 min.", "r²SCAN single point, 2 runs (20 atoms, 64 k-points, spin-polarised): 33 to 36 s each on 4 vCPUs (Intel Xeon).", "UppASD, classical Heisenberg Monte Carlo temperature scan with the model's ground state and spin waves (1 spin and 7 couplings per cell, supercells of some thousands of spins): 20 s on 16 vCPUs (AMD EPYC).", "Together these used 78 vCPU-minutes."]}}